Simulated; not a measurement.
{"formula": "Cu2ZnGeTe3S", "space_group": "Cm", "property": "dielectric response", "method": {"name": "r²SCAN perturbation theory for the field, and r²SCAN+rVV10 finite displacements for the vibrations, at 0 K", "program": "dft", "known_error": "In our tests against measurements, in r²SCAN, electronic permittivities were typically 5% off (81 crystals)."}, "notes": ["HSE06, or a U, can also open a gap in a crystal that is really a metal, and an insulator's response then doesn't apply to it.", "The remaining notes are on the crystal's structure and ground state.", "The ground state's two gaps alone don't show whether spin–orbit coupling has inverted the bands.", "r²SCAN+rVV10 puts Cu's and Ag's filled d levels too high, so such a compound's gap is typically 0.6 to 1.1 eV too narrow, and can close."], "structure": {"cell": {"a": 8.185, "b": 8.263, "c": 7.051, "beta": 124.96}, "sites": [["Cu", "4b", 0, 0.2235, 0], ["Zn", "2a", 0.4655, 0, 0.4591], ["Ge", "2a", 0.0059, 0, 0.4673], ["Te", "2a", 0.613, 0, 0.2034], ["Te", "4b", 0.1221, 0.2503, 0.7407], ["S", "2a", 0.112, 0, 0.2246]], "relaxed_in": "r²SCAN+rVV10", "starting_structure": "a calculated one from the Open Quantum Materials Database"}, "values": {"static_permittivity": null, "electronic_permittivity": null, "ionic_permittivity": null, "refractive_index": null, "principal_refractive_indices": null, "birefringence": null, "reflectance_below_the_gap": null, "electronic_polarisability_Å3_per_formula_unit": null, "static_permittivity_tensor": null, "electronic_permittivity_tensor": null, "born_charges_e": null, "infrared_active_frequencies_cm-1": null, "permittivity_that_each_adds": null, "other_optical_frequencies_cm-1": null, "highest_polar_longitudinal_frequency_cm-1": null}, "ground_state": {"method": "r²SCAN+rVV10", "program": "dft", "energy_above_hull_meV_per_atom": 61, "magnetic_order": "none"}, "notes_on_the_results": {"notes": ["No permittivity is given. In r²SCAN+rVV10 the crystal has no gap, so it screens a steady field completely.", "The crystal has no gap in r²SCAN+rVV10, and a separate run found one of 0.49 eV in HSE06. Band gap in HSE06, with spin–orbit coupling: 0.38 eV, against 0.49 eV without it. With it the least direct gap is 0.61 eV."]}}